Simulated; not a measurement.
{"formula": "C12H10O4S2", "space_group": "P-1", "property": "effective masses", "method": {"name": "r²SCAN+rVV10 without spin–orbit coupling or phonons, as the bare bands' conductivity masses, averaged over each edge's carriers at 300 K", "program": "The DFT code and BoltzTraP2 26.3.1"}, "notes": ["A carrier's mass is the harmonic mean over directions.", "The distance to the next band is the least at one k-point, among the states within 0.1 eV of the edge.", "Coordinates of k are in the reciprocal axes of the conventional cell.", "The remaining notes are on the crystal's structure and ground state.", "In a crystal of molecules, the gap in r²SCAN+rVV10 was typically 35 to 45% narrower than by G₀W₀ in our tests."], "structure": {"cell": {"a": 3.777, "b": 5.884, "c": 13.473, "alpha": 79.19, "beta": 90.42, "gamma": 73.99}, "sites": [["C", "2i", 0.0664, 0.0171, 0.4502], ["C", "2i", 0.1062, 0.7432, 0.0906], ["C", "2i", 0.2167, 0.1887, 0.2784], ["C", "2i", 0.2598, 0.3441, 0.1841], ["C", "2i", 0.2694, 0.8447, 0.3998], ["C", "2i", 0.3558, 0.9416, 0.303], ["H", "2i", -0.0071, 0.6972, 0.025], ["H", "2i", 0.0531, 0.0806, 0.8975], ["H", "2i", 0.3496, 0.6539, 0.4324], ["H", "2i", 0.3942, 0.7358, 0.0805], ["H", "2i", 0.5162, 0.8373, 0.2522], ["O", "2i", 0.0753, 0.5758, 0.1814], ["O", "2i", 0.4424, 0.2728, 0.1164], ["S", "2i", 0.0178, 0.6985, 0.6241]], "relaxed_in": "r²SCAN+rVV10", "starting_structure": "a measured one from the Crystallography Open Database"}, "values": {"electron_mass_mₑ": 3.6, "electron_masses_by_direction_mₑ": {"at 8° from b": 1.8, "at 6° from c": 6.2, "at 6° from the normal to the bc plane": 9.4}, "electron_density_of_states_mass_mₑ": 3.7, "effective_density_of_conduction_states_at_300_K_per_cm3": 1.8e+20, "conduction_bottom_at": "zone-boundary point k = (0.5, 0.5, 0.5)", "distance_to_the_next_conduction_band_eV": 1.14, "hole_mass_mₑ": 7.2, "hole_masses_by_direction_mₑ": {"at 14° from the normal to the ab plane": 4.2, "at 5° from a": 6.3, "at 22° from [1−10]": 48}, "hole_density_of_states_mass_mₑ": 6.6, "effective_density_of_valence_states_at_300_K_per_cm3": 4.2e+20, "valence_top_at": "zone-boundary point k = (0.5, 0, 0)", "distance_to_the_next_valence_band_eV": 1.17}, "ground_state": {"method": "r²SCAN+rVV10", "program": "dft", "energy_above_hull_meV_per_atom": 221, "magnetic_order": "none"}, "notes_on_the_results": {"notes": ["The remaining notes are on the crystal's structure and ground state.", "Its volume ends 7% smaller than in the measured structure from which it began. The calculation leaves out thermal and zero-point expansion."], "on_the_method": {"known_error": "We have no test on crystals of molecules or on bands as narrow as its electrons' and holes', whose masses depend strongly on the functional, and whose real carriers often hop as small polarons."}}, "run_times": {"this_property": ["r²SCAN+rVV10 single point with band energies, 4 runs (28 atoms, 40 k-points): from 11 s (bands at 110 k-points) to 15 s (bands at 320 k-points) on 16 vCPUs (AMD EPYC), summing to 51 s.", "BoltzTraP2, band interpolation and Boltzmann transport (28 atoms, 2 bands, 365 irreducible k-points): 3 s on 4 vCPUs (AMD EPYC).", "Together these used 14 vCPU-minutes."]}}